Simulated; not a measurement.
{"formula": "LaRhO3", "space_group": "Pnma", "property": "relaxed structure and ground state", "method": {"name": "PBEsol", "program": "VASP 6.6.1", "in_general": "The crystal is relaxed with density functional theory in VASP, a plane-wave PAW code, using PBEsol, a GGA functional, with spin. DFT starts from a learned potential's guess (PET-MAD or PET-OMat) where that lies near the starting structure, and from the starting structure too where the guess goes far. A few collinear magnetic orders are tried wherever a moment survives, and the relaxation keeps the starting symmetry unless such an order lowers it. All this is at 0 K, for perfectly ordered crystals, without zero-point energy, spin–orbit coupling, a Hubbard U or long-range dispersion forces. VASP gives the energies, forces and stresses, and our own optimiser moves the atoms and the cell, with the stress corrected for the finite cutoff."}, "structure": {"cell": {"a": 5.772, "b": 7.828, "c": 5.425}, "sites": [["La", "4c", 0.0692, 0.25, 0.4803], ["Rh", "4a", 0, 0, 0], ["O", "4c", 0.4753, 0.25, 0.6], ["O", "8d", 0.1988, 0.5498, 0.6905]], "relaxed_in": "PBEsol", "starting_structure": "a measured one from the Crystallography Open Database", "before_relaxation": {"space_group": "Pnma", "cell": {"a": 5.7, "b": 7.897, "c": 5.524}, "sites": [["La", "4c", 0.057, 0.25, 0.486], ["Rh", "4a", 0, 0, 0], ["O", "4c", 0.4796, 0.25, 0.5918], ["O", "8d", 0.2022, 0.5475, 0.697]]}}, "values": {"volume_Å3_per_atom": 12.26, "density_g_per_cm3": 7.85, "formation_energy_eV_per_atom": -2.212, "band_gap_eV": 0.55, "least_direct_gap_eV": 0.56, "magnetic_order": "none"}, "measured": ["Measured at 294 K: a = 5.700 Å, b = 7.897 Å and c = 5.524 Å (Macquart et al., Crystal Growth & Design, 2006; COD 4511446). The relaxed volume is 1.4% smaller. In the measured cell, the relaxed fractional coordinates put every atom within 0.08 Å of its measured place."], "notes_on_the_results": {"notes": ["Relaxed LaRhO₃: space group Pnma, 20 atoms in the primitive cell, 12.26 Å³ per atom, 7.85 g/cm³", "Neighbours: La has 8 O at 2.34 to 2.71 Å [1 more O at 3.19 Å]. Rh has 6 O (2 at 2.04, 2 at 2.06 and 2 at 2.07 Å) [RhO₆ octahedron]. O1 has 2 Rh at 2.04 Å (148° apart) and 2 La at 2.34 and 2.43 Å. O2 has 2 Rh at 2.06 and 2.07 Å (147° apart) and 3 La (1 at 2.39, 1 at 2.59 and 1 at 2.71 Å). The shortest La–Rh distance is 3.17 Å, La–La 3.82 Å and Rh–Rh 3.91 Å.", "Formation energy: −2.212 eV per atom, from double hcp La (space group P6_3/mmc), fcc Rh (space group Fm-3m) and O₂ molecules.", "Magnetism: no moments survive from a start with parallel spins.", "Band gap (PBEsol): 0.55 eV, indirect, from Γ to a point near k = (0, 0.33, 0). At their nearest, the two edges' k-points lie 0.27 Å⁻¹ apart. The least direct gap is 0.56 eV, at Γ. Here k is in the reciprocal axes of the conventional cell."]}, "run_times": {"this_calculation": ["VASP, PBEsol single point, 3 runs (20 atoms): from 70 s (90 k-points) to 2.3 min (128 k-points) on 32 vCPUs, summing to 4.7 min.", "The learned potential PET-OMat, finite-difference Hessian to precondition DFT's relaxation (20 atoms): 10 s on 4 vCPUs (AMD EPYC).", "VASP, PBEsol relaxation (20 atoms, 36 k-points, 4 steps): 2.3 min on 32 vCPUs (Intel Xeon).", "VASP, PBEsol single point with band energies (20 atoms, 90 k-points, bands at 128 k-points): 7.8 min on 32 vCPUs (AMD EPYC).", "Together these used 7.9 vCPU-hours."]}}